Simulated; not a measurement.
{"formula": "CsW3Cl9", "space_group": "P-3", "property": "relaxed structure and formation energy", "method": {"name": "r²SCAN+U+rVV10 (U = 3 eV on W)", "program": "dft", "known_error": "On oxides and halides with a U in our tests, it missed measured formation enthalpies by 0.03 eV per atom and volumes by 2% on average. Its competing phases and elements may have used any of our builds. Put on one zero, their energies agreed within 0.13 meV per atom in nine of ten, but about one magnetic run in fifty ended in another state."}, "notes": ["A learned potential took the relaxation's first steps, and DFT finished it. No distortion of lower symmetry was looked for, except any that an order of spins or orbitals brings, so the crystal may be unstable against one.", "The values with spin–orbit coupling rest on a further run, with no atom moved and the spins started along c. All the others leave it out.", "The hull is built from a list of measured and predicted phases of these elements, in the same method. Most of those were relaxed by a learned potential and then loosely by DFT, which in a few left the potential's cell as it was.", "The energies of the metals with a U, and of O₂, F₂ and Cl₂, each have a shift that is fitted to measured formation enthalpies.", "A label such as Cl1 counts that element's sites, in the structure's order.", "The formation energy is relative to bcc Cs, W's fitted energy and Cl₂'s fitted energy.", "The formation energy isn't corrected for spin–orbit coupling.", "The magnetic orders were compared without spin–orbit coupling, which is strong on W, and can change which is lowest.", "r²SCAN+U+rVV10 can choose the wrong magnetic order, or give one to a crystal that really has none."], "caution": "Some of these results are doubtful; see the notes after them.", "values": {"formation_energy_eV_per_atom": -1.14, "energy_above_hull_meV_per_atom": 134, "band_gap_eV": 2.1, "gap_is_direct": false, "least_direct_gap_eV": 2.14, "density_g_per_cm3": 5.13, "volume_Å3_per_atom": 24.97, "magnetic_order": "ferrimagnetic", "kind_of_order_is_decided_in_this_method": true, "net_moment_μB_per_formula_unit": 0.0, "band_gap_with_spin_orbit_eV": 1.9, "dimensions_of_bonding": 3, "is_polar": false, "nearest_neighbours_Å": {"W–Cl": 2.41, "Cs–Cl": 3.5}, "neighbours": {"Cs": "12 Cl at 3.50 to 3.86 Å [CsCl₁₂ cuboctahedron]", "W": "5 Cl (1 at 2.41, 2 at 2.43 and 2 at 2.44 Å) and 4 W (2 at 3.10 and 2 at 3.12 Å) [WCl₅ square pyramid]", "Cl1": "2 W at 2.43 and 2.44 Å (80° apart) and 1 Cs at 3.64 Å", "Cl2": "1 W at 2.41 Å and 2 Cs at 3.50 and 3.53 Å", "Cl3": "2 W at 2.43 and 2.44 Å (79° apart) and 1 Cs at 3.86 Å"}, "lowest_mixture_of_other_formulas": [{"formula": "WCl3", "space_group": "R-3", "share_of_atoms": 0.615, "formation_energy_eV_per_atom": -1.085}, {"formula": "Cs3W2Cl9", "space_group": "R3m", "share_of_atoms": 0.359, "formation_energy_eV_per_atom": -1.69, "structure_is_from": "our own calculations"}, {"formula": "W", "share_of_atoms": 0.026}], "energy_above_that_mixture_meV_per_atom": 134}, "structure": {"cell": {"a": 9.34, "c": 8.594}, "sites": [["Cs", "2d", "1/3", "2/3", 0.1214], ["W", "6g", 0.0375, 0.2086, 0.6468], ["Cl", "6g", 0.0407, 0.2287, 0.1749], ["Cl", "6g", 0.0767, 0.4359, 0.8091], ["Cl", "6g", 0.1472, 0.7283, 0.4999]], "relaxed_in": "r²SCAN+U+rVV10 (U = 3 eV on W)", "before_relaxation": {"source": "a calculated one from the Materials Project", "space_group": "P-3", "cell": {"a": 9.602, "c": 8.538}, "sites": [["Cs", "2d", "1/3", "2/3", 0.0837], ["W", "6g", 0.025, 0.193, 0.6288], ["Cl", "6g", 0.0275, 0.2126, 0.1882], ["Cl", "6g", 0.0519, 0.4109, 0.8019], ["Cl", "6g", 0.1621, 0.7496, 0.5011]]}}, "notes_on_the_results": {"notes": ["Through its 5 Cl, W shares corners with 4 W (W–Cl–W 79 to 80°). That count leaves out Cs.", "The lowest calculated mixture of competing phases rests on the fitted energy of W, with which that metal's compounds are usually off by 0.1 eV for each of its atoms, and seldom by over 0.3. Alloys and other metal-rich compounds of W are left out in r²SCAN+U+rVV10, and one of them might lower the mixture.", "Its opposed W moments are equal, as in an antiferromagnet, and it counts as ferrimagnetic only because the cell that was calculated lacks the symmetry that relates their sites in the structure that is given.", "In its magnetic order, a distortion shifts atoms by up to 0.08 Å, which is averaged out in the structure that is given. Before that averaging, W has 5 Cl at 2.41 to 2.45 Å.", "Occupations of the d shells' natural orbitals, out of 1 for each spin, with U = 3 eV on W: W, majority 0.98, 0.89, 0.80, 0.41, 0.34 and minority 0.32, 0.30, 0.24, 0.16, 0.12.", "The electrons with a U may settle in several states, and this is the lowest that a search found in this cell.", "The band gap is indirect, from L to M. Both edges of the gap belong to the spin of the positive moments. The least direct gap within one spin lies at L.", "The gap in r²SCAN+U+rVV10 may be too narrow, but a U on Mo or W can also open a gap in a crystal that is really a metal.", "A U works against bonds between atoms of Mo or W, and favours moments in their place: in our tests with r²SCAN, it removed the pairs of MoO₂'s measured structure, and took the real La₂Mo₂O₇ from 9 to 67 meV per atom above the hull. Here such atoms have moments and lie near enough to bond, so those moments, the structure and any gap may be false, and the crystal may seem more stable than it is."]}, "run_times": {"relaxation_and_ground_state": ["The learned potential PET-MAD, first guess at the structure, which DFT may not use (26 atoms): 15 s on 4 vCPUs (Intel Xeon).", "r²SCAN+U+rVV10 single point, 65 runs (spin-polarised): from 6 s (26 atoms, 18 k-points, light settings) to 1.8 min (26 atoms, 4×4×4 k-mesh, light settings) on 16 vCPUs (AMD EPYC), summing to 41 min.", "r²SCAN+U+rVV10 search for the lowest filling of the orbitals, 2 runs (26 atoms, 9 k-points, spin-polarised, light settings): 29 s to 4.4 min each on 4 vCPUs (AMD EPYC).", "r²SCAN+U+rVV10 search for the lowest filling of the orbitals, 5 runs (26 atoms, spin-polarised, light settings): from 30 s (9 k-points) to 17 min (8 k-points) on 16 vCPUs (AMD EPYC), summing to 22 min.", "r²SCAN+U+rVV10 relaxation, 17 runs (spin-polarised): from 27 s (26 atoms, 18 k-points, 11 steps) to 4.3 min (26 atoms, 3×3×3 k-mesh, 8 steps) on 16 vCPUs (AMD EPYC), summing to 20 min.", "r²SCAN+U+rVV10 single point, 7 runs (light settings): from 15 s (26 atoms, 36 k-points) to 9.2 min (26 atoms, 36 k-points, spin-polarised) on 16 vCPUs (AMD EPYC), summing to 26 min.", "r²SCAN+U+rVV10 single point (26 atoms, 18 k-points, light settings): 28 s on 4 vCPUs (AMD EPYC).", "r²SCAN+U+rVV10 relaxation (26 atoms, 36 k-points, spin-polarised, 8 steps): 16 min on 16 vCPUs (AMD EPYC).", "r²SCAN+U+rVV10 single point, 13 runs (26 atoms, spin-polarised): from 10 s to 41 s (both of those: 18 k-points) on 16 vCPUs (AMD EPYC), summing to 4.7 min.", "r²SCAN+U+rVV10 relaxation, 3 runs (26 atoms, spin-polarised): from 26 s to 48 s (both of those: 18 k-points, 5 steps) on 16 vCPUs (AMD EPYC), summing to 1.9 min.", "r²SCAN+U+rVV10 single point with band energies, 4 runs (26 atoms, spin-polarised): from 35 s (18 k-points, bands at 20 k-points) to 2.7 min (64 k-points, bands at 106 k-points) on 16 vCPUs (AMD EPYC), summing to 7.4 min.", "r²SCAN+U+rVV10+SOC single point with band energies, 2 runs (26 atoms, 18 k-points): 9.3 min (bands at 20 k-points) and 2.4 h (with a search for the band edges over many further k-points) on 16 vCPUs (AMD EPYC).", "Together these used 78 vCPU-hours."]}}